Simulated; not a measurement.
{"formula": "Sr2Ti6O13", "space_group": "C2/m", "property": "orbital make-up of the electronic states", "method": {"name": "r²SCAN+U (U = 1.4 eV on Ti), with Löwdin's projections of the states", "program": "our DFT code", "known_error": "In our tests on eleven compounds of Cr to Ni, VASP's U, which acts on other orbitals than our DFT code's, gave the d states 1 to 9 points more of the valence edge, in one made the lowest empty state another band's, and moved the d states' centre up by up to 0.4 eV and the anion's p down by up to 0.6 in the five where those were compared, while another choice of orbitals often changes a share by 10 to 60% of itself."}, "notes": ["Our DFT code projects the states on free atoms' orbitals, made orthogonal by Löwdin's method, and our own script averages over energy, so counts and shares are approximate.", "A shell's centre is the mean energy of the middle 80% of its filled states, over all its element's atoms, and its marks are the means around their 10% and 90% points. Its count includes its share of the bonds, so a formally empty shell has one too.", "What a shell has below the lowest energy that is counted, as in the 2s bands of N, O and F, is left out, so its count can be short.", "Energies are from the valence-band top, and states are counted down to −12 eV. A shell may have gaps between its marks, so its centre is a mean and needn't be a level. Weight in a distant band can pull a mark far out, and the centre too.", "The U lowers the filled states of the shell that it acts on and raises the empty ones, so these figures depend on its size.", "The shares of the highest filled and the lowest empty state are means over any states that are degenerate with them. Those within 0.3 eV can differ, since a flatter band nearby can outweigh that state.", "The rest of the states lies in shells that aren't named, such as most elements' outer s, or in no orbital, as between the atoms. Most metals' empty p shells aren't projected on, so their neighbours' counts and shares take in part of that weight.", "The empty d shell of Sr is projected on for the shares, and not for the counts.", "The d shell of Sr is wide enough to take in part of the neighbours' states, so its weight in the filled states can be too high.", "The remaining notes are on the crystal's structure and ground state.", "r²SCAN+U can choose the wrong magnetic order, or give one to a crystal that really has none.", "A U can give moments to a compound with one d electron that really has none, as it does the metal SrVO₃, and VO₂, whose ions really pair."], "structure": {"cell": {"a": 14.824, "b": 3.894, "c": 9.111, "beta": 98.34}, "sites": [["Sr", "4i", 0.4514, 0, 0.2213], ["Ti", "4i", 0.1209, 0, 0.0982], ["Ti", "4i", 0.1644, 0, 0.4435], ["Ti", "4i", 0.2446, 0, 0.7745], ["O", "2a", 0, 0, 0], ["O", "4i", 0.0647, 0, 0.2996], ["O", "4i", 0.1249, 0, 0.6205], ["O", "4i", 0.1656, 0, 0.9153], ["O", "4i", 0.2362, 0, 0.2494], ["O", "4i", 0.3006, 0, 0.5692], ["O", "4i", 0.376, 0, 0.8862]], "relaxed_in": "r²SCAN+U (U = 1.4 eV on Ti)", "starting_structure": "a measured one from the Crystallography Open Database"}, "values": {"filled_shells": {"Ti 3d": {"electrons_per_atom": 2.0, "centre_eV": -5.27, "lower_mark_eV": -7.0, "upper_mark_eV": -1.0}, "O 2p": {"electrons_per_atom": 5.0, "centre_eV": -5.03, "lower_mark_eV": -6.8, "upper_mark_eV": -3.5}}, "shares_within_0.3_eV_of_the_valence_band_top_percent": {"Ti 3d": 83, "O 2p": 15, "the rest": 2}, "shares_within_0.3_eV_of_the_conduction_band_bottom_percent": {"Ti 3d": 90, "O 2p": 7, "Sr 4d": 1, "the rest": 2}, "shares_of_the_highest_filled_state_percent": {"Ti 3d": 82, "O 2p": 15, "the rest": 2}, "shares_of_the_lowest_empty_state_percent": {"Ti 3d": 85, "O 2p": 9, "Sr 4d": 3, "the rest": 3}}, "ground_state": {"method": "r²SCAN+U", "program": "our DFT code", "energy_above_hull_meV_per_atom": 14, "magnetic_order": "antiferromagnetic"}, "run_times": {"this_property": ["Our DFT code, r²SCAN+U single point with density of states, 2 runs (42 atoms, 4×4×4 k-mesh, 384-point k-mesh for the density of states, spin-polarised): 3.5 min each on 16 vCPUs (AMD EPYC).", "Of these, the runs added for the analysis of the shells used 55 vCPU-minutes.", "Of these, the runs added for the analysis of the band edges used 57 vCPU-minutes."]}}